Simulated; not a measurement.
{"formula": "MgVB4", "space_group": "Immm", "property": "magnetic ground state among collinear orders", "method": {"name": "r²SCAN", "program": "dft", "known_error": "On metals of V to Ni other than oxides and halides in our tests, it told rightly whether a magnet has a net moment or is an antiferromagnet in 82 of 96, made strong magnets' net moments 14% too large on average, and gave moments to 13 of 22 that have no magnetic order. Its competing phases and elements may have used any of our builds. Put on one zero, their energies agreed within 0.13 meV per atom in nine of ten, but about one magnetic run in fifty ended in another state."}, "notes": ["The moments are spins alone, and a site's is that within a sphere whose radius is about 0.4 of its atom's shortest bond.", "Plain r²SCAN's moments in the antiferromagnetic metals that we tested were about right where the measured ones are large, but 1 to 2 μB too high where those are about 2 μB or less. Plain r²SCAN also gives moments, small or large, to many metals that have no magnetic order."], "caution": "Some of these results are doubtful; see the notes after them.", "values": {"magnetic_order": "antiferromagnetic", "kind_of_order_is_decided_in_this_method": true, "net_moment_μB_per_formula_unit": 0.0, "site_moments_μB": {"V": [1.1, -1.1]}, "list_of_orders": [{"order": "the ground state's order (spins opposed in all of the V–V pairs at 2.99 Å, half at 4.44 Å, none at 5.23 Å and none at 6.52 Å)", "energy_meV_per_magnetic_atom": -104}, {"order": "spins opposed in all of the V–V pairs at 2.99 Å, half at 4.44 Å, none at 5.23 Å and all at 6.52 Å", "energy_meV_per_magnetic_atom": -96}, {"order": "spins opposed in all of the V–V pairs at 2.99 Å, half at 4.44 Å, all at 5.23 Å and none at 6.52 Å", "energy_meV_per_magnetic_atom": -79}, {"order": "spins opposed in half of the V–V pairs at 2.99 Å, 3/4 at 4.44 Å, none at 5.23 Å and half at 6.52 Å (0.9 μB on V)", "energy_meV_per_magnetic_atom": -76}, {"order": "parallel spins (0.6 μB on V)", "energy_meV_per_magnetic_atom": 0}]}, "structure": {"cell": {"a": 2.999, "b": 5.233, "c": 6.58}, "sites": [["Mg", "2a", 0, 0, 0], ["V", "2c", 0.5, 0.5, 0], ["B", "8l", 0, 0.3358, 0.2477]], "relaxed_in": "r²SCAN", "starting_structure": "a calculated one from the Open Quantum Materials Database"}, "ground_state": {"method": "r²SCAN", "program": "dft", "energy_above_hull_meV_per_atom": 41}, "notes_on_the_results": {"notes": ["By their coarse meshes of k-points, the list's energies can be several meV off.", "Another structure of this formula, one from OQMD in space group P6/mmm, lies 26 meV per atom below the crystal.", "Spins are opposed in all of the V–V pairs at 3.00 Å. The spins form (100) layers 1.5 Å apart, two up and two down.", "This is the lowest state found from ten collinear starts. The list's distances and energies, per V, are from rougher runs with fewer k-points, on the structure relaxed from parallel spins. With the two compared states relaxed and with the full k-points, this state lies 111 meV per V below parallel spins. The list leaves out further states, from −67 up."]}}